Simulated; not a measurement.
{"formula": "CaLa8Ru4", "space_group": "C2/m", "property": "orbital make-up of the electronic states", "method": {"name": "r²SCAN, with Löwdin's projections of the states", "program": "our DFT code", "known_error": "In our tests on 61 crystals, our DFT code and VASP agreed within 0.05 eV on a centre and 1 point on a share nine times in ten, but another choice of orbitals often changes a share by 10 to 60% of itself, and typically moves a centre by 0.1 eV, or by 0.3 for an early metal's d and 0.7 for a metal's p."}, "notes": ["Our DFT code projects the states on free atoms' orbitals, made orthogonal by Löwdin's method, and our own script averages over energy, so counts and shares are approximate.", "A shell's centre is the mean energy of the middle 80% of its filled states, over all its element's atoms, and its marks are the means around their 10% and 90% points. Its count includes its share of the bonds, so a formally empty shell has one too.", "Energies are from the Fermi level, and states are counted down to −12 eV, or −17 for La 5d. A shell may have gaps between its marks, so its centre is a mean and needn't be a level. Weight in a distant band can pull a mark far out, and the centre too.", "Densities of states are of both spins, and are converged to about 5%, except beside narrow peaks and in dips. Those at the Fermi level are averaged over about 0.1 eV, so beside a steep edge they take in its tail.", "The rest of the states lies in shells that aren't named, such as most elements' outer s, or in no orbital, as between the atoms. Most metals' empty p shells aren't projected on, so their neighbours' counts and shares take in part of that weight.", "The empty d shell of Ca is projected on for the shares, and not for the counts.", "The d shells of Ca and La are wide enough to take in part of the neighbours' states, so their weight in the filled states and at the Fermi level can be too high.", "The f shell of La is empty in the free atom, so its count is mixed in from other states, and its weight in the filled states and at the Fermi level depends much on the projection."], "values": {"filled_shells": {"La 5d": {"electrons_per_atom": 2.1, "centre_eV": -1.63, "lower_mark_eV": -2.8, "upper_mark_eV": -0.3}, "La 4f": {"electrons_per_atom": 0.2, "centre_eV": -1.61, "lower_mark_eV": -2.6, "upper_mark_eV": -0.4}, "Ru 4d": {"electrons_per_atom": 7.4, "centre_eV": -1.94, "lower_mark_eV": -2.8, "upper_mark_eV": -1.1}}, "states_at_the_fermi_level_per_eV_per_atom": 0.74, "mean_states_per_eV_per_atom_in_ranges_from_the_fermi_level": {"−1.5 to 0 eV": 0.98, "−0.3 to 0 eV": 0.7, "0 to 0.3 eV": 0.74, "0 to 1.5 eV": 1.17}, "shares_at_the_fermi_level_percent": {"La 5d": 57, "Ru 4d": 10, "Ca 3d": 8, "La 4f": 5, "the rest": 19}, "states_at_the_fermi_level_per_eV_per_atom_of_its_element": {"Ca 3d": 0.81, "La 5d": 0.69, "La 4f": 0.055, "Ru 4d": 0.25}}, "structure": {"cell": {"a": 19.313, "b": 4.293, "c": 13.851, "beta": 132.89}, "sites": [["Ca", "2a", 0, 0, 0], ["La", "4i", 0.041, 0, 0.6989], ["La", "4i", 0.3054, 0, 0.9541], ["La", "4i", 0.3238, 0, 0.3825], ["La", "4i", 0.37, 0, 0.6874], ["Ru", "4i", 0.1726, 0, 0.4664], ["Ru", "4i", 0.3354, 0, 0.1912]], "relaxed_in": "r²SCAN", "starting_structure": "a calculated one from the Alexandria database"}, "ground_state": {"method": "r²SCAN", "program": "our DFT code", "energy_above_hull_meV_per_atom": 67, "magnetic_order": "none"}, "notes_on_the_results": {"notes": ["Within 1.5 eV of the Fermi level the density of states, per eV and atom and averaged over about 0.1 eV, is highest (1.93) at the lower end of that range. Within 1.5 eV of the Fermi level it is lowest (0.67) at +0.10 eV."]}, "run_times": {"this_property": ["Our DFT code, r²SCAN single point with density of states, 2 runs (13 atoms, 9×9×9 k-mesh, 16×16×16 k-mesh for the density of states): 4.1 to 6.7 min each on 16 vCPUs (AMD EPYC).", "Of these, the runs added for the analysis of the shells (methods run: r²SCAN) used 1.8 vCPU-hours.", "Of these, the runs added for the analysis of the Fermi level (methods run: r²SCAN) used 65 vCPU-minutes.", "A calculation may also rest on runs that weren't added for it."]}}